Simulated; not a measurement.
{"formula": "MgO", "space_group": "Fm-3m", "property": "the electronic and static permittivities, Born charges and optical vibrations at Γ", "method": {"name": "the dielectric response, starting from the crystal as relaxed in HSE06+D3", "program": "our DFT code", "run_in": "HSE06+D3", "as_run": ["Our DFT code calculated the response to a field and the vibrations at Γ by perturbation theory in HSE06+D3, for the relaxed crystal."], "by_quantity": ["birefringence: HSE06+D3, of the electrons alone, at long wavelengths; in size", "refractive index: HSE06+D3, of the electrons alone, at long wavelengths"], "in_general": "Perturbation theory gives the electronic permittivity and, except in most magnets, the Born charges. Where it can't take the ground state's functional, another stands in. Harmonic vibrations give the ions' part. Against measurements, r²SCAN's electronic permittivity was typically 5% off (HSE06's 2%), at worst 31% high or 66% low, and the top frequency 3%. Across 120 crystals, r²SCAN's static permittivity was typically 4% off below 20, and 21% above. Our DFT code gives the electrons' response and force constants. A repeat uses VASP. Our own scripts take slopes where runs give only forces or Berry phases, impose symmetry and sum rules, find the modes, and apply Gonze and Lee's formulas."}, "notes": ["Our DFT code calculated the response to a field and the vibrations at Γ by perturbation theory in HSE06+D3, for the relaxed crystal."], "values": {"electronic_permittivity": 2.95, "static_permittivity": 9.0, "refractive_index": 1.717, "birefringence": 0, "lowest_optical_vibration_at_Γ_in_cm⁻¹": 428, "highest_vibration_at_Γ_without_the_longitudinal_shift_in_cm⁻¹": 428, "highest_vibration_at_Γ_with_the_longitudinal_shift_in_cm⁻¹": 749}, "structure": {"cell": {"a": 4.151}, "sites": [["Mg", "4a", 0, 0, 0], ["O", "4b", 0.5, 0.5, 0.5]], "relaxed_in": "HSE06+D3", "starting_structure": "a measured one from the Crystallography Open Database"}, "notes_on_the_results": {"notes": ["Electronic permittivity ε∞, with the ions held: 2.95. Well below the gap and above the vibrations, the mean gives a refractive index of 1.717.", "Born charges in e, as means over directions: Mg +1.98, O −1.98.", "Static permittivity, with the ions free and the cell held: 9.02. The ions' part comes from the vibration at 428 cm⁻¹, whose kinetic energy is 60% O and 40% Mg.", "Optical vibrations at Γ, without the longitudinal shift, in cm⁻¹: 428* (×3). Those marked * are infrared-active. With the field that a long polar wave brings, the highest frequency in any direction is 749 cm⁻¹."]}, "run_times": {"this_calculation": ["Our DFT code, HSE06+D3 DFPT Γ-point phonons with their ground state (2 atoms, 8×8×8 k-mesh): 8 s on 16 vCPUs (Intel Xeon).", "Our DFT code, HSE06 single point (2 atoms, 5×5×5 k-mesh): 2 s on 16 vCPUs (Intel Xeon).", "Our DFT code, HSE06 DFPT permittivity and Born charges with their ground state (2 atoms, 5×5×5 k-mesh, 6×6×6 k-mesh for the field's response in a reduced basis, 4×4×4 k-mesh for the exact exchange in that response): 9 s on 16 vCPUs (Intel Xeon).", "Together these used 5.1 vCPU-minutes."]}}